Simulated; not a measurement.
{"formula": "Y4PdAl12", "space_group": "Im-3m", "property": "electric field gradients and quadrupole couplings", "method": {"name": "r²SCAN", "program": "dft", "known_error": "In our tests on 74 crystals, 83 quadrupole couplings of various elements lay typically 10% from the measured ones, and within 25% four times in five, though small ones can be far off."}, "notes": ["The gradients are for atoms at rest. Vzz is the tensor's principal value of largest size. A coupling is the size of eQVzz/h, for the isotope's tabulated quadrupole moment Q (Stone, IAEA, INDC(NDS)-0833, 2021). A site's number counts its element's sites in the structure's order."], "caution": "Some of these results are doubtful; see the notes after them.", "structure": {"cell": {"a": 8.625}, "sites": [["Y", "8c", 0.25, 0.25, 0.25], ["Pd", "2a", 0, 0, 0], ["Al", "12d", 0.25, 0, 0.5], ["Al", "12e", 0.2925, 0, 0]], "relaxed_in": "r²SCAN", "starting_structure": "a calculated one from the Alexandria database"}, "values": {"sites": {"Y": {"Vzz_1e21_V_per_m2": 4.25, "asymmetry": 0.0}, "Pd": {"Vzz_1e21_V_per_m2": 0.0}, "Al1": {"Vzz_1e21_V_per_m2": 1.8, "asymmetry": 0.0, "Vzz_axis": "along ⟨100⟩", "isotope": "27Al", "quadrupole_coupling_size_MHz": 6.37, "highest_NQR_line_MHz": 1.91}, "Al2": {"Vzz_1e21_V_per_m2": 0.05, "asymmetry": 0.0, "Vzz_axis": "along ⟨100⟩ (towards a neighbouring Pd)", "isotope": "27Al", "quadrupole_coupling_size_MHz": 0.16, "highest_NQR_line_MHz": 0.048}}}, "ground_state": {"method": "r²SCAN", "program": "dft", "energy_above_hull_meV_per_atom": 7, "magnetic_order": "none"}, "notes_on_the_results": {"notes": ["At Al2, a coarser mesh of k-points changes the gradient by 18%.", "By Löwdin's projections, Al1's p orbital along the axis of Vzz holds 0.63 electrons, and the two across it 0.77 each on average; Al2's p orbital along the axis of Vzz holds 0.73 electrons, and the two across it 0.73 each on average. These counts move charge from anions to cations, so they compare only between sites with like neighbours, and to about 0.03 electron. In our tests an imbalance of under 0.2 electron followed the gradient poorly.", "At Y, a coarser mesh of k-points may change the gradient by up to a quarter, or by 0.04 × 10²¹ V/m² where it is small."]}, "run_times": {"this_property": ["r²SCAN single point with electric field gradients (17 atoms, 9×9×9 k-mesh): 6 s on 16 vCPUs (AMD EPYC).", "r²SCAN single point with electric field gradients (17 atoms, 7×7×7 k-mesh): 9 s on 4 vCPUs (AMD EPYC).", "r²SCAN single point (17 atoms, 7×7×7 k-mesh): 13 s on 4 vCPUs (AMD EPYC).", "Together these used 3.1 vCPU-minutes."]}}